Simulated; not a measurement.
{"formula": "Rb5Np2Cl12", "space_group": "P-1", "property": "orbital make-up of the electronic states", "method": {"name": "r²SCAN+U (U = 1 eV on Np), with Löwdin's projections of the states", "program": "dft", "known_error": "We haven't tested it with a U on an f shell, and without a U another choice of orbitals often changes a share by 10 to 60% of itself, and typically moves a centre by 0.1 eV, or by 0.3 for an early metal's d and 0.7 for a metal's p."}, "notes": ["The DFT code projects the states on free atoms' orbitals, made orthogonal by Löwdin's method, and our own script averages over energy, so counts and shares are approximate.", "A shell's centre is the mean energy of the middle 80% of its filled states, over all its element's atoms, and its marks are the means around their 10% and 90% points. Its count includes its share of the bonds, so a formally empty shell has one too.", "Energies are from the Fermi level, and states are counted down to −12 eV, or −17 for Rb 4p, Np 6d and Cl 3p. A shell may have gaps between its marks, so its centre is a mean and needn't be a level. Weight in a distant band can pull a mark far out, and the centre too.", "The U lowers the filled states of the shell that it acts on and raises the empty ones, so these figures depend on its size.", "In reality the 5f states of Np are much changed by spin–orbit coupling and by correlation, which are left out, so their figures are only a rough guide.", "Densities of states are of both spins, and are converged to about 5%, except beside narrow peaks and in dips. Those at the Fermi level are averaged over about 0.1 eV, so beside a steep edge they take in its tail.", "The empty d shell of Rb isn't projected on, though those of Ca, Sr and Ba are. So the other atoms' figures take in part of that weight, and can read up to about a fifth higher than they would beside one of those three.", "The rest of the states lies in shells that aren't named, such as most elements' outer s, or in no orbital, as between the atoms. Most metals' empty p shells aren't projected on, so their neighbours' counts and shares take in part of that weight.", "The d shell of Np is wide enough to take in part of the neighbours' states, so its weight in the filled states and at the Fermi level can be too high.", "These states are calculated without spin–orbit coupling, which would split Rb 4p.", "The remaining notes are on the crystal's structure and ground state.", "The ground state's moments on neptunium are the spins alone, without the orbital moments that spin–orbit coupling brings. The real moments on neptunium, and their order, may be quite different, or they may vanish.", "r²SCAN+U can choose the wrong magnetic order, or give one to a crystal that really has none."], "caution": "The crystal's structure or ground state is in some doubt; see the notes after the results.", "values": {"filled_shells": {"Rb 4p": {"electrons_per_atom": 6.0, "centre_eV": -10.12, "lower_mark_eV": -10.5, "upper_mark_eV": -9.8}, "Np 6d": {"electrons_per_atom": 1.9, "centre_eV": null, "lower_mark_eV": null, "upper_mark_eV": -2.4}, "Np 5f": {"electrons_per_atom": 3.9, "centre_eV": -1.32, "lower_mark_eV": -2.7, "upper_mark_eV": -0.4}, "Cl 3p": {"electrons_per_atom": 5.5, "centre_eV": -2.57, "lower_mark_eV": -3.7, "upper_mark_eV": -1.7}}, "states_at_the_fermi_level_per_eV_per_atom": 0.45, "mean_states_per_eV_per_atom_in_ranges_from_the_fermi_level": {"−1.5 to 0 eV": 0.28, "−0.3 to 0 eV": 0.17, "0 to 0.3 eV": 0.18, "0 to 1.5 eV": 0.035}, "shares_at_the_fermi_level_percent": {"Np 5f": 87, "Cl 3p": 12, "Np 6d": 1, "the rest": 1}, "states_at_the_fermi_level_per_eV_per_atom_of_its_element": {"Np 6d": 0.041, "Np 5f": 3.68, "Cl 3p": 0.082}}, "structure": {"cell": {"a": 8.151, "b": 8.843, "c": 9.996, "alpha": 63.9, "beta": 86.47, "gamma": 74.85}, "sites": [["Rb", "1a", 0, 0, 0], ["Rb", "2i", 0.0214, 0.7182, 0.5653], ["Rb", "2i", 0.4959, 0.502, 0.7531], ["Np", "2i", 0.4924, 0.007, 0.2439], ["Cl", "2i", 0.2508, 0.3006, 0.1937], ["Cl", "2i", 0.2562, 0.8229, 0.2817], ["Cl", "2i", 0.3051, 0.3313, 0.5687], ["Cl", "2i", 0.3162, 0.7682, 0.9111], ["Cl", "2i", 0.3301, 0.9339, 0.5466], ["Cl", "2i", 0.3356, 0.1576, 0.9348]], "relaxed_in": "r²SCAN+U (U = 1 eV on Np)", "starting_structure": "a calculated one from the Alexandria database"}, "ground_state": {"method": "r²SCAN+U", "program": "dft", "energy_above_hull_meV_per_atom": 66, "magnetic_order": "ferromagnetic", "kind_of_order_is_decided_in_this_method": false}, "notes_on_the_results": {"notes": ["Part of Np 6d lies far down, among the s bands, which pull its lower mark down to −14.8 eV, and can pull its centre too, which comes out at −5.43 eV, so neither is given as a value.", "Within 1.5 eV of the Fermi level the density of states, per eV and atom and averaged over about 0.1 eV, is highest (0.93) at the lower end of that range. Within 1.5 eV of the Fermi level it is lowest (0.000) at +0.95 eV.", "The remaining notes are on the crystal's structure and ground state.", "The crystal's relaxation moved far from the starting structure.", "The crystal's relaxation began in space group C2/m with 19 atoms in the primitive cell, and didn't keep that symmetry.", "The magnetic order is undecided, since the lowest states are too close to rank with confidence.", "The electrons with a U may settle in several states, and this is the lowest that a search found in this cell. An order of f orbitals can distort a crystal far more here than it really does.", "The crystal comes out as a metal with its U, which suits insulators: a U favours moments, and an order of charges or orbitals that would open a gap can be missed."]}, "run_times": {"this_property": ["r²SCAN+U single point with density of states (19 atoms, 100 k-points, 648-point k-mesh for the density of states, spin-polarised): 26 min on 16 vCPUs (Intel Xeon)."]}}